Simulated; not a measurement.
{"formula": "HfNb3(PO4)6", "space_group": "R3", "property": "band gap and magnetic moments under pressure", "method": {"name": "r²SCAN, from cells of slightly less and more volume with the shape and atoms relaxed, at 0 K", "program": "dft", "known_error": "In our tests of r²SCAN on nine mostly stiff crystals without moments, the gap's dE/d ln V was on average 1.0 eV from the measured one and its dE/dP 7 meV per GPa, though a soft crystal's error per GPa can be many times that, and those tests say nothing of a magnet's slopes."}, "notes": ["The slopes leave out spin–orbit coupling, which can change them.", "The remaining notes are on the crystal's structure and ground state.", "r²SCAN can choose the wrong magnetic order, or give one to a crystal that really has none."], "caution": "Some of these results are doubtful; see the notes after them.", "values": {"gap_slope_with_pressure_meV_per_GPa": 9.3, "gap_slope_with_log_volume_eV": -0.63, "least_direct_gap_slope_with_log_volume_eV": -0.41, "log_moment_slope_with_log_volume": null, "hydrostatic_bulk_modulus_GPa": 67.4}, "structure": {"cell": {"a": 8.774, "c": 22.265}, "sites": [["Hf", "3a", 0, 0, -0.0001], ["Nb", "3a", 0, 0, 0.2179], ["Nb", "3a", 0, 0, 0.5012], ["Nb", "3a", 0, 0, 0.718], ["P", "9b", 0.0495, 0.3839, 0.776], ["P", "9b", 0.0546, 0.6725, 0.2767], ["O", "9b", 0.0097, 0.8231, 0.5539], ["O", "9b", 0.0253, 0.8305, 0.2674], ["O", "9b", 0.0419, 0.207, 0.0549], ["O", "9b", 0.0408, 0.207, 0.7683], ["O", "9b", 0.1555, 0.472, 0.1196], ["O", "9b", 0.161, 0.7059, 0.6165], ["O", "9b", 0.161, 0.4747, 0.8322], ["O", "9b", 0.1688, 0.7092, 0.3323]], "relaxed_in": "r²SCAN", "starting_structure": "a guess, made by putting other elements into another crystal's structure, and relaxing or resizing it with learned potentials"}, "ground_state": {"method": "r²SCAN", "program": "dft", "energy_above_hull_meV_per_atom": 0, "band_gap_eV": 0.13, "band_gap_with_spin_orbit_eV": 0.12, "magnetic_order": "ferromagnetic"}, "notes_on_the_results": {"notes": ["With 1% less and more volume (steps of 0.01 in ln V), and the shape and atoms relaxed, in the same magnetic order, the pressure changes by +0.63 and −0.72 GPa, which is a bulk modulus of 67.4 GPa. Each 1% of volume changes a by 0.02% and c by 0.96%.", "The r²SCAN gap changes by +7 meV when squeezed and by −6 meV when stretched, so dE/d ln V is −0.63 eV and dE/dP is 9.3 meV per GPa.", "The least direct gap changes by +5 meV when squeezed and by −3 meV when stretched, so its dE/d ln V is −0.41 eV and its dE/dP is 6.0 meV per GPa.", "The moments are too weak for a slope, at 0.033 μB per atom. From the squeezed cell to the stretched one, the integral of the spin density's size is 0.033, 0.033 and 0.033 μB per atom.", "Its elastic constants didn't settle whether the structure is mechanically stable, and these results are for it with its symmetry kept.", "A slope of under 1 eV in the volume is within the method's error, so even its sign is unsure.", "The remaining notes are on the crystal's structure and ground state.", "Without a U, the gap in r²SCAN of a compound with moments on an open d shell can be several times too narrow."]}, "run_times": {"this_property": ["r²SCAN relaxation in a fixed cell, 5 runs (34 atoms, 98 k-points, spin-polarised): from 62 s (1 step) to 3.7 min (10 steps) on 16 vCPUs (AMD EPYC), summing to 12 min.", "r²SCAN single point with band energies, 3 runs (34 atoms, 98 k-points, bands at 45 k-points, spin-polarised): 48 to 76 s each on 16 vCPUs (AMD EPYC), summing to 3.3 min.", "Together these used 4.0 vCPU-hours."]}}